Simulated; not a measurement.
{"formula": "Ba3In4Ge4", "space_group": "Immm", "property": "optical response and colour of a metal", "method": {"name": "r²SCAN", "program": "dft", "known_error": "In our tests on 21 metals, its reflectance near 633 nm missed the measured one by 4 percentage points in the median, but by 19 to 28 in copper, TiN and AuAl₂, and in an earlier test by 38 in VN."}, "notes": ["The spectrum is that of independent particles, without local fields or spin–orbit coupling. The free electrons' damping isn't calculated, but taken as 0.1 eV. The transitions between bands are smeared by 0.1 eV, and their lifetimes, which would smooth peaks and dips, are left out.", "A reflectance is a flat surface's at normal incidence, and the colour is that of its mirror reflection in daylight. They and ε are means over polarisations. The film is free-standing and has that mean ε, and the sunlight is AM1.5G. The sphere is far smaller than the wavelength, and a value for a range is a mean over photon energy. The dip is the lowest clear local minimum from 390 to 750 nm, and its place is only rough.", "The lowest plasmon is taken as the first energy at which ε₁ rises through zero with an ε₂ under 2, or under 5 if that zero is sharp. The strongest peak of energy loss can lie far higher. Over 8 eV ε₁ often grazes zero, so the plasmon can be many eV wide, and another zero could have counted. Its energy hasn't been tested against measurement."], "structure": {"cell": {"a": 5.258, "b": 7.605, "c": 15.849}, "sites": [["Ba", "2a", 0, 0, 0], ["Ba", "4j", 0.5, 0, 0.3774], ["In", "8l", 0, 0.3009, 0.33], ["Ge", "4h", 0, 0.1708, 0.5], ["Ge", "4i", 0, 0, 0.2132]], "relaxed_in": "r²SCAN", "starting_structure": "a calculated one from the Alexandria database"}, "values": {"unscreened_plasma_energy_of_free_electrons_eV": 3.41, "least_unscreened_plasma_energy_over_polarisations_eV": 2.99, "polarisation_of_plasmon_and_onset": "along b", "lowest_plasmon_eV": 10.82, "interband_onset_eV": null, "reflectance_percent": {"450 nm": 57, "550 nm": 55, "633 nm": 58, "650 nm": 59}, "permittivity_at_633_nm": {"ε1": -2.5, "ε2": 23}, "dip_in_reflectance": {"wavelength_nm": 570, "reflectance_percent": 55}, "interband_ε2": {"0.5 eV": 41, "0.75 eV": 37, "1 eV": 32, "1.25 eV": 30, "1.5 eV": 31, "2 eV": 21, "3 eV": 17, "5 eV": 5.1}, "plasmonic_quality_−ε1/ε2_at_633_nm": 0.11, "colour_CIELAB": {"L*": 79, "a*": 2, "b*": -2, "C*": 3}, "sunlight_absorbed_by_an_opaque_piece_percent": 41, "daylight_through_a_10_nm_film_percent": 21, "width_of_hyperbolic_range_eV": 0.0, "absorption_of_a_small_sphere_in_water_um2_per_um3": {"400 to 700 nm": 13, "700 to 1350 nm": 4.3}, "mean_interband_ε2_from_800_to_2500_nm": 34}, "ground_state": {"method": "r²SCAN", "program": "dft", "energy_above_hull_meV_per_atom": 119, "magnetic_order": "none"}, "notes_on_the_results": {"notes": ["The free electrons' plasma energy is 3.41 eV (3.5 along a, 3.7 along b and 3.0 along c). The plasmon is given for light polarised along b, where the crystal conducts best. That polarisation's ε₁ first rises through zero at 0.68 eV, but with an ε₂ of 45 that is too damped to count as a plasmon. The lowest zero that is sharp, or has little loss, is the plasmon at 10.82 eV.", "Up to 8 eV, the mean ε₂ of the transitions between bands has a local peak of 42 at 0.6 eV. For light polarised along b, the ε₂ of the transitions between bands is already over 1 at 0.3 eV, the lowest energy that is looked at, so no onset is given. A clear window, in which it stays under 1 just above the plasmon, is looked for only where the plasmon lies under 5 eV.", "At 633 nm, by axis, ε is −5.7 + 21i along a, −2.6 + 23i along b and 0.69 + 24i along c. Depending on the polarisation, it reflects 60% along a, 58% along b and 56% along c, a contrast of 4 points.", "The absorption of a small sphere of it in water has no strong, clear peak between 0.5 and 5 eV, but rises to 102 μm² per μm³ by 5 eV. The sphere's plasmon needs ε₁ near −3.5 and a small ε₂.", "From 1.57 eV to 2.39 eV, ε₁ is negative for one polarisation and positive for another, and that is the widest of several such stretches. But to count as hyperbolic it has to be larger in size than ε₂ in both, and no such range is 0.05 eV wide. Within that stretch it comes nearest at 1.71 eV, where ε is −4.0 + 28i along a, −2.8 + 29i along b and 4.2 + 28i along c."]}, "run_times": {"this_property": ["r²SCAN single point with independent-particle optics (11 atoms, 192 k-points, 96-point k-mesh for the optics, 172 bands, k·p interpolation between the k-points): 2.5 min on 4 vCPUs (Intel Xeon)."]}}